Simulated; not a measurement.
{"formula": "PrCoGe", "space_group": "P4/nmm", "property": "Bader charges", "method": {"name": "r²SCAN, with Bader's analysis of the density", "program": "our DFT code", "known_error": "In our tests on ten compounds of lanthanides with 4f in the core, our DFT code's charge on the lanthanide was 0.03 to 0.08 e higher than VASP's, and no other element's differed by more."}, "notes": ["Sites are numbered by element in the order of the structure's list, and are given only where an element's atoms differ by 0.05 e or more.", "A range is over the atoms of one site, which the magnetic order or its distortion makes unlike.", "A Bader charge is not an oxidation state: in a salt it's usually smaller, and in an alloy it also counts how the atoms share the space.", "Our own script averages the atoms' charges, and gives any maximum of the density on a bond between two like atoms of a non-metal or metalloid to those atoms.", "Electrons between the atoms, as in an electride, count as an atom's unless the density has a maximum there.", "The remaining notes are on the crystal's structure and ground state.", "Pr is calculated as trivalent, with its 4f electrons held in the core, so their moment and levels are left out. Its PAW file is pslibrary's, regenerated with an added f projector that was set by agreement with VASP.", "r²SCAN puts the magnetic metals Cr, Fe and Co too low in energy beside many of their compounds, so one that has been made can seem unstable, most of all where that element is among its competing phases.", "r²SCAN can give a metal moments that are too large, or that the real one lacks, and can choose the wrong order."], "caution": "The crystal's structure or ground state is in some doubt; see the notes after the results.", "values": {"mean_charges_e": {"Pr": 1.34, "Co": -0.28, "Ge": -1.06}, "charges_of_unlike_sites_e": {"Ge": {"from": -1.09, "to": -1.04}}, "mean_basin_volumes_Å3": {"Pr": 23.0, "Co": 14.1, "Ge": 24.5}}, "structure": {"origin_choice": 2, "cell": {"a": 4.297, "c": 6.674}, "sites": [["Pr", "2c", 0.25, 0.25, 0.3057], ["Co", "2a", 0.75, 0.25, 0], ["Ge", "2c", 0.25, 0.25, 0.8123]], "relaxed_in": "r²SCAN", "starting_structure": "a measured one from the Crystallography Open Database"}, "ground_state": {"method": "r²SCAN", "program": "our DFT code", "energy_above_hull_meV_per_atom": 35, "magnetic_order_without_4f_moments": "antiferromagnetic"}, "notes_on_the_results": {"notes": ["The remaining notes are on the crystal's structure and ground state.", "In its magnetic order, a distortion shifts atoms by up to 0.04 Å, which is averaged out in the structure that is given."]}, "run_times": {"this_property": ["Our DFT code, r²SCAN single point with Bader charges (24 atoms, 256 k-points, spin-polarised): 3.5 min on 16 vCPUs (AMD EPYC)."]}}